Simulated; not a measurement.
{"reaction": "SiH3Me → SiHMe + H2", "what": "Reductive elimination of H–H from methylsilane, in the gas", "ligands": {"Me": "methyl"}, "about": "Each species is calculated as one uncharged molecule in vacuum, in its lowest form found, whatever its form in a real solid, liquid or vapour. Molecules are chosen to fill series, and some have never been made.", "series": ["Reductive elimination of H–H from SiH3Z, in the gas"], "method": {"program": "The DFT code, in Gaussian basis sets, with all electrons and scalar relativity (X2C).", "structures": "Shapes, conformers and spins were searched with the learned potential OrbMol-v2. The lowest few of each spin were then relaxed in PBE0-D3(BJ), which also gave the harmonic vibrations. That used x2c-TZVPPall on C and H, and the energies' basis on other atoms.", "energies": "Single points on those structures, each with a search for lower electronic states, in x2c-TZVPPall (quadruple zeta from K on) with added diffuse functions, and with no counterpoise correction. Open shells are unrestricted, and so is a singlet where that lowers it. Each species has the spin that is lowest in ωB97M-V, which is the main method. ωB97M(2) is a double hybrid.", "CCSD(T)": "On restricted Hartree–Fock orbitals, in x2c-TZVPPall, plus MP2's change on going to x2c-QZVPPall with added diffuse functions. Hf to Hg instead have cc-pwCVTZ-PP and cc-pwCVQZ-PP, with core potentials. The valence is correlated, with any shells just under it, and the rest is frozen. It isn't extrapolated to a complete basis.", "thermal_terms": "An ideal gas at 1 bar, of rigid rotors with PBE0-D3(BJ)'s unscaled harmonic vibrations. The entropy of modes under about 100 cm⁻¹ is damped by Grimme's formula. Only one conformer counts, so entropies and free energies of floppy molecules are rough. All the methods share these terms, and the spin–orbit shift.", "charges_and_bond_orders": "Intrinsic charges and spin populations come from the DFT code's own form of intrinsic atomic orbitals, and bond orders are Wiberg–Mayer indices in similar orbitals.", "spin_orbit_coupling": "Only degenerate radicals' first-order lowering is counted, from their PBE0 orbitals, or for a free atom from the DFT code's built-in PBE atom."}, "check_against_measurements": "On 16 measured enthalpies of reductive elimination (of H2, CH4, SiH4 or a halogen, mostly from groups 13 and 14), ωB97M-V is off by a mean of 11 kJ/mol (3.7%), and passes the marks that were set beforehand. Its changes between like molecules are 14% off, and 16 of the 16 clear ones have the right sign. The other methods' mean errors are PBE0-D3(BJ) 2.6% on 17, r²SCAN-D4 5.1% on 17, ωB97M(2) 2.3%, CCSD(T) 2.1% on 17. Cases that the two ωB97M functionals were probably fitted to don't count for those.", "check_of_the_search": "Of 139 random reactions that were searched again, with 2.5 times the effort and other random starts, 0 of 263 species and 2 of 32 saddles came out over 4 kJ/mol lower. The largest fall in a barrier was 41 kJ/mol (13%). The reaction enthalpies moved by a mean of 0.1 kJ/mol (0.04%). That leaves out 1 whose repeat hadn't ended.", "products_less_reactants": {"enthalpy_at_298_K_kJ_per_mol": {"ωB97M-V": 233.0, "PBE0-D3(BJ)": 247.1, "r²SCAN-D4": 250.7, "ωB97M(2)": 238.6, "CCSD(T)": 234.8}, "agreement": "The 5 values agree on its sign. They span 18 kJ/mol, or 8% of ωB97M-V's.", "its_parts_kJ_per_mol": {"ωB97M-V electronic energy": 248.8, "spin–orbit shift": 0.0, "PBE0-D3(BJ) zero-point energy": -24.1, "heating to 298 K": 8.3}, "PBE0-D3(BJ)_entropy_at_298_K_J_per_mol_K": 136, "ωB97M-V_Gibbs_energy_at_1_bar_kJ_per_mol": {"298 K": 192, "500 K": 164, "700 K": 136}, "D3(BJ)_dispersion's_part_of_PBE0's_value_kJ_per_mol": 2.0}, "barrier": {"path": "One step, in the reactant's spin, in which a hydrogen moves from the centre to the ligand, which leaves. No other mechanism was searched, and one may be faster.", "search": "It's the lowest found in 16 tries with the learned potential OrbMol-v2, refined in PBE0-D3(BJ). It was followed downhill to both sides in PBE0-D3(BJ) too.", "check_against_measurements": "A check on 9 measured activation energies (of β-hydride elimination from alkyls of B, Al and Ga, and of the decay of SiH4, Si2H6 and GeH4) missed its marks, as only 5 gave a saddle in PBE0. With ωB97M-V added for such saddles, 9 of the same cases give one, and ωB97M-V is off by a mean of 10 kJ/mol (6.3%), and most on Si2H6, whose saddle lies under its products. Its changes between like molecules are 83% off, and too few are clear for a verdict.", "from_the_separate_reactants_to_the_saddle_without_tunnelling": {"enthalpy_at_298_K_kJ_per_mol": {"ωB97M-V": 253.5, "PBE0-D3(BJ)": 242.5, "r²SCAN-D4": 239.6, "ωB97M(2)": 262.7, "CCSD(T)": 257.4}, "agreement": "The 5 values agree on its sign. They span 23 kJ/mol, or 9% of ωB97M-V's.", "its_parts_kJ_per_mol": {"ωB97M-V electronic energy": 263.6, "spin–orbit shift": 0.0, "PBE0-D3(BJ) zero-point energy": -10.2, "heating to 298 K": 0.1}, "PBE0-D3(BJ)_entropy_at_298_K_J_per_mol_K": 17, "ωB97M-V_Gibbs_energy_at_1_bar_kJ_per_mol": {"298 K": 248, "500 K": 245, "700 K": 242}, "D3(BJ)_dispersion's_part_of_PBE0's_value_kJ_per_mol": -0.1}, "saddle_in_PBE0-D3(BJ)": {"imaginary_wavenumber_cm⁻¹": 1051, "breaking": [{"bond": "Si–H", "length_Å": 1.535, "order": 0.69}, {"bond": "Si–H", "length_Å": 1.661, "order": 0.72}], "forming": [{"bond": "H–H", "length_Å": 1.094, "order": 0.26}], "moving_hydrogen's_intrinsic_charge_e": 0.04, "centre's_intrinsic_charge_e": 0.25, "atoms_Å": "Si 0.000 0.000 0.000; H 0.439 -0.803 -1.176; H -1.165 0.436 -1.101; H -1.528 0.060 -0.139; C 0.753 1.740 -0.006; H 1.595 1.765 0.688; H 1.099 2.063 -0.986; H 0.014 2.455 0.360"}}, "rates": {"method": "Transition-state theory for this one path, with no tunnelling or recrossing. It's capped where the step or its reverse would outrun the collisions of hard spheres 5 Å across. It's the forward rate alone, in the high-pressure limit, so a small molecule at a reactor's pressure can be far slower, and a surface far faster. The rates aren't checked against measurements, and an error of 10 kJ/mol changes one 8-fold at 300 °C. The methods share their entropies, whose error can be tenfold too, and isn't in the spread.", "200 °C": {"log10_of_the_rate_per_s": {"ωB97M-V": -14.1, "PBE0-D3(BJ)": -12.9, "r²SCAN-D4": -12.6, "ωB97M(2)": -15.1, "CCSD(T)": -14.6}, "spread_across_methods_in_powers_of_ten": 2.6, "in_ωB97M-V": {"set_by": "the saddle", "ΔH_kJ_per_mol": 253, "log10_of_the_prefactor_of_exp(−ΔH/RT)_per_s": 13.8}}, "300 °C": {"log10_of_the_rate_per_s": {"ωB97M-V": -9.2, "PBE0-D3(BJ)": -8.2, "r²SCAN-D4": -7.9, "ωB97M(2)": -10.0, "CCSD(T)": -9.5}, "spread_across_methods_in_powers_of_ten": 2.1, "in_ωB97M-V": {"set_by": "the saddle", "ΔH_kJ_per_mol": 253, "log10_of_the_prefactor_of_exp(−ΔH/RT)_per_s": 13.9}}, "400 °C": {"log10_of_the_rate_per_s": {"ωB97M-V": -5.7, "PBE0-D3(BJ)": -4.8, "r²SCAN-D4": -4.6, "ωB97M(2)": -6.4, "CCSD(T)": -6.0}, "spread_across_methods_in_powers_of_ten": 1.8, "in_ωB97M-V": {"set_by": "the saddle", "ΔH_kJ_per_mol": 253, "log10_of_the_prefactor_of_exp(−ΔH/RT)_per_s": 13.9}}}, "species": [{"species": "SiH3Me", "name": "methylsilane", "formula": "CH6Si", "spin": "singlet", "starts_relaxed": {"by the learned potential": 16, "by DFT, until clearly higher": 3}, "in_PBE0-D3(BJ)": {"bonds_to_the_centre": [{"ligand": "H", "count": 3, "distances_Å": {"Si–H": 1.487}, "bond_order": 0.96, "relaxed_force_constant_N_per_m": 280, "ligand's_intrinsic_charge_e": -0.13}, {"ligand": "Me", "count": 1, "distances_Å": {"Si–C": 1.87}, "bond_order": 0.95, "relaxed_force_constant_N_per_m": 289, "ligand's_intrinsic_charge_e": -0.27}], "angles_degrees": {"C–Si–H": [111], "H–Si–H": [108]}, "centre's_charge_e": {"intrinsic": 0.65, "Bader": 2.72}, "dipole_moment_D": 0.82, "highest_filled_level_eV": -9.23, "orbital_gap_eV": 9.03, "zero_point_energy_kJ_per_mol": 159.6, "entropy_at_298_K_J_per_mol_K": 255, "strongest_harmonic_infrared_bands_[cm⁻¹,km/mol]": [[515, 17], [880, 124], [934, 200], [951, 71], [2213, 326]], "atoms_Å": "Si 0.000 0.000 0.000; H 0.834 -1.147 -0.449; H -0.952 0.337 -1.092; H -0.787 -0.435 1.185; C 1.072 1.473 0.422; H 1.771 1.227 1.223; H 1.650 1.793 -0.446; H 0.460 2.315 0.752"}}, {"species": "SiHMe", "name": "hydrido(methyl)silicon", "formula": "CH4Si", "spin": "singlet", "spins_tried": ["singlet", "triplet"], "starts_relaxed": {"by the learned potential": 30, "by DFT, until clearly higher": 6}, "in_PBE0-D3(BJ)": {"bonds_to_the_centre": [{"ligand": "H", "count": 1, "distances_Å": {"Si–H": 1.53}, "bond_order": 0.96, "relaxed_force_constant_N_per_m": 230, "ligand's_intrinsic_charge_e": -0.14}, {"ligand": "Me", "count": 1, "distances_Å": {"Si–C": 1.892}, "bond_order": 1.0, "relaxed_force_constant_N_per_m": 252, "ligand's_intrinsic_charge_e": -0.27}], "angles_degrees": {"C–Si–H": [94]}, "centre's_charge_e": {"intrinsic": 0.41, "Bader": 1.39}, "dipole_moment_D": 1.16, "highest_filled_level_eV": -6.32, "orbital_gap_eV": 3.77, "zero_point_energy_kJ_per_mol": 109.2, "entropy_at_298_K_J_per_mol_K": 261, "strongest_harmonic_infrared_bands_[cm⁻¹,km/mol]": [[674, 59], [939, 69], [1237, 26], [1436, 11], [2004, 295]], "atoms_Å": "Si 0.000 0.000 0.000; H -0.340 -1.492 0.002; C 0.431 0.044 -1.842; H -0.429 -0.299 -2.429; H 1.232 -0.676 -2.049; H 0.735 1.028 -2.199"}}, {"species": "H2", "name": "hydrogen", "formula": "H2", "smiles": "[H][H]", "spin": "singlet"}], "run_times": ["search over shapes, conformers and spins, with the learned potential OrbMol-v2, 3 runs (2 to 8 atoms): 10 to 19 s each on 4 vCPUs (AMD EPYC).", "PBE0-D3(BJ) relaxations and vibrations, in the DFT code, 3 runs (2 to 8 atoms): 3 to 35 s each on 4 vCPUs (AMD EPYC).", "single points in four functionals, with PBE0's charges and bond orders, in the DFT code, 4 runs (2 to 8 atoms): 10 to 46 s each on 4 vCPUs (AMD EPYC).", "CCSD(T) in a triple-zeta basis, and MP2 in a quadruple-zeta one, in the DFT code, 2 runs (8 atoms): 5 to 11 s each on 8 vCPUs (AMD EPYC).", "CCSD(T) in a triple-zeta basis, and MP2 in a quadruple-zeta one, in the DFT code, 2 runs (2 to 6 atoms): 3 to 12 s each on 4 vCPUs (AMD EPYC).", "search for the saddle point, with the learned potential OrbMol-v2 (8 atoms): 62 s on 4 vCPUs (AMD EPYC).", "PBE0-D3(BJ) saddle search and vibrations, in the DFT code (8 atoms): 42 s on 4 vCPUs (AMD EPYC)."]}